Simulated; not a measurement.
{"formula": "C10H10CoI", "space_group": "Cmcm", "property": "spin–orbit splittings at the band edges", "method": {"name": "r²SCAN with spin–orbit coupling", "program": "dft", "known_error": "In our tests on 11 semiconductors with no atom heavier than tellurium, r²SCAN's split-off energies were typically 5% under the measured ones (in Carrier and Wei, arXiv:cond-mat/0403409), while its gaps are usually too narrow, and its spin splittings have had only one test against measurement (Sakano et al., arXiv:1205.3005)."}, "notes": ["The bands, and so the gap, were made self-consistent with spin–orbit coupling, with no atom moved.", "The crystal has an inversion, which with time reversal keeps every level twofold, so no band's spins are split.", "The remaining notes are on the crystal's structure and ground state.", "With spin–orbit coupling a gap in r²SCAN+rVV10 is usually too narrow, so it needn't be nearer the real one than the gap without."], "caution": "Some of these results are doubtful; see the notes after them.", "structure": {"cell": {"a": 11.274, "b": 9.382, "c": 8.923}, "sites": [["Co", "4c", 0, 0.2074, 0.25], ["C", "8g", 0.144, 0.0791, 0.25], ["C", "16h", 0.1418, 0.3133, 0.1701], ["C", "16h", 0.1433, 0.1688, 0.1208], ["H", "8g", 0.1365, 0.9639, 0.25], ["H", "16h", 0.1327, 0.4063, 0.0997], ["H", "16h", 0.136, 0.1363, 0.005], ["I", "4c", 0, 0.6889, 0.25]], "relaxed_in": "r²SCAN+rVV10", "starting_structure": "a measured one from the Crystallography Open Database"}, "values": {"r²SCAN_gap_without_the_coupling_eV": 1.8, "r²SCAN_gap_with_the_coupling_eV": 1.56, "valence_top_at": "Γ", "conduction_bottom_at": "Γ", "valence_spin_splitting_meV": 0, "valence_spin_splitting_coefficient_α_eV_Å": 0, "conduction_spin_splitting_meV": 0, "conduction_spin_splitting_coefficient_α_eV_Å": 0}, "ground_state": {"method": "r²SCAN+rVV10", "program": "dft", "energy_above_hull_meV_per_atom": 163, "magnetic_order": "none"}, "notes_on_the_results": {"notes": ["Without the coupling, the valence edge at Γ has three levels within 57 meV. With it, the second pair of levels there lies 70 meV lower than the first, and the third 102 meV lower. The closest fit to one threefold level has a split-off energy of 72 meV, with the reverse of the coupling's sign in p orbitals. That doesn't count as a value, since without the coupling another level lies only 81 meV beyond them, and may be among those pairs.", "Without the coupling, the conduction edge at Γ has three levels within 194 meV. With it, the second pair of levels there lies 151 meV higher than the first, and the third 207 meV higher. The closest fit to one threefold level has a split-off energy of 61 meV, with the reverse of the coupling's sign in p orbitals. That doesn't count as a value, since unrelated levels can fit an energy so far under their spread by chance.", "The remaining notes are on the crystal's structure and ground state.", "In our tests on crystals of molecules, so narrow a gap in r²SCAN+rVV10 was typically 40 to 50% narrower than HSE06's."]}, "run_times": {"this_property": ["r²SCAN single point (44 atoms, 3×3×3 k-mesh): 24 s on 4 vCPUs (Intel Xeon).", "r²SCAN single point (44 atoms, 96 k-points): 15 s on 16 vCPUs (Intel Xeon).", "r²SCAN single point with band energies, 2 runs (44 atoms, 3×3×3 k-mesh): 7 s (bands at 32 k-points) and 22 s (bands at 4 k-points) on 16 vCPUs.", "r²SCAN+SOC single point with band energies (44 atoms, 3×3×3 k-mesh, with a search for the band edges over many further k-points): 12 s on 16 vCPUs (AMD EPYC).", "Together these used 17 vCPU-minutes."]}}